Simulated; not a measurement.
{"formula": "LaNiRhSbP", "space_group": "P4/nmm", "property": "Mössbauer parameters", "of": {"nucleus": "121Sb"}, "method": {"name": "r²SCAN", "program": "dft", "known_error": "In our tests its isomer shifts missed 16 measured ones by 0.5 mm/s on average, and its quadrupole couplings missed 83 measured ones of various elements, three of them Sb's, by 10% in the median."}, "notes": ["The parameters are for atoms at rest. Velocities are for the γ ray of 37.13 keV. The coupling is eQVzz, for the ground level's tabulated quadrupole moment Q of −543 mb (Stone, IAEA, INDC(NDS)-0833, 2021).", "The hyperfine field rests on the calculated magnetic order, leaves out its orbital and dipolar parts, and isn't given as a value. At Sb in Pd₂MnSb it was 15% too large (Phys. Rev. C 13, OSTI 7362589).", "The isomer shift is against InSb, from the density at the nucleus by a straight line that is fitted to the measured shifts of 16 sites. In our tests that line put InSb itself at +0.47 mm/s, and not at zero. How well it ranks similar crystals hasn't been tested.", "Spin–orbit coupling is left out, which can move the gradients at and beside Sb. In our tests it moved some heavy elements' by next to nothing, and Bi's in Bi₂Se₃ by over half.", "The gradients are those of the magnetic state, whose order, uneven filling of the orbitals or slight distortion can give a site a gradient or an asymmetry that the structure's symmetry forbids.", "The remaining notes are on the crystal's structure and ground state.", "The magnetic orders were compared without spin–orbit coupling, which is strong on Rh, and can change which is lowest."], "caution": "The crystal's structure or ground state is in some doubt; see the notes after the results.", "values": {"sites": {"Sb": {"isomer_shift_mm_per_s": -0.07, "quadrupole_coupling_mm_per_s": 9.85, "Vzz_1e21_V_per_m2": -22.5, "asymmetry": 0, "Vzz_axis": "along c", "contact_hyperfine_field_T": null}}}, "structure": {"origin_choice": 2, "cell": {"a": 4.282, "c": 10.012}, "sites": [["La", "2c", 0.25, 0.25, 0.2318], ["Ni", "2c", 0.25, 0.25, 0.6472], ["Rh", "2a", 0.75, 0.25, 0], ["Sb", "2b", 0.75, 0.25, 0.5], ["P", "2c", 0.25, 0.25, 0.8706]], "relaxed_in": "r²SCAN", "starting_structure": "a calculated one from the Open Quantum Materials Database"}, "ground_state": {"method": "r²SCAN", "program": "dft", "energy_above_hull_meV_per_atom": 120, "magnetic_order": "antiferromagnetic", "kind_of_order_is_decided_in_this_method": false}, "notes_on_the_results": {"notes": ["At Sb the calculation gives a contact hyperfine field of zero.", "By Löwdin's projections, Sb's valence shell holds 1.62 s and 3.49 p electrons, of which the p orbital along the axis of Vzz holds 1.32 electrons, and the two across it 1.08 each on average. These counts move charge from anions to cations, so they compare only between sites with like neighbours, and to about 0.03 electron. In our tests such counts followed large changes of a gradient, but not always those of about 10%. In a few test crystals an s electron was worth about −19 mm/s of shift, and a p electron +1.", "The remaining notes are on the crystal's structure and ground state.", "The magnetic order is undecided, since the lowest states are too close to rank with confidence. DFT often gives a metal weak moments that the real one lacks, so this one's may not be real."]}, "run_times": {"this_property": ["r²SCAN single point with electric field gradients, 2 runs (20 atoms, spin-polarised): 44 s (256 k-points) and 78 s (512 k-points) on 16 vCPUs (Intel Xeon).", "r²SCAN single point (20 atoms, 256 k-points, spin-polarised): 71 s on 16 vCPUs (Intel Xeon).", "Together these used 51 vCPU-minutes."]}}